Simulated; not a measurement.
{"formula": "Ba3Co2RuO9", "space_group": "Cm", "property": "electronic permittivity and Born charges", "method": {"name": "HSE06 perturbation theory, with the ions held, on the structure from r²SCAN+U (U = 2.3 eV on Co), in its magnetic order and averaged over that order's domains", "program": "dft", "known_error": "In our tests of HSE06 on 15 magnetic insulators, beside four in which it gave no value or didn't finish, the electronic permittivity was typically 6% from the measured one, and no crystal's mean error was much over 10%, except in two compounds of Eu, whose values were 20 and 51% too high, but no tested crystal had a moment on a 4d or 5d metal."}, "notes": ["The indices and the reflectance, at normal incidence, hold well below the gap and above the vibrations, and the polarisability is by Clausius and Mossotti's relation. A single permittivity is a mean over directions, and the single index and the reflectance follow from the mean electronic permittivity. The principal indices are listed lowest first, and the birefringence is their spread.", "Tensors have x along a and y in the plane of a and b, and a Born tensor is that of the atom at its site's listed position, with a row for each direction of the field. An element's sites are numbered in the structure's order.", "The structure's stability wasn't tested in HSE06.", "The remaining notes are on the crystal's structure and ground state.", "r²SCAN+U can choose the wrong magnetic order, or give one to a crystal that really has none.", "With a U, an order of the d orbitals can distort a crystal far more than it really does."], "caution": "Some of these results are doubtful; see the notes after them.", "values": {"electronic_permittivity": 5.53, "refractive_index": 2.35, "principal_refractive_indices": [2.232, 2.236, 2.571], "birefringence": 0.339, "reflectance_below_the_gap": 0.163, "electronic_polarisability_Å3_per_formula_unit": 28.5, "electronic_permittivity_tensor": [[4.98, 0, -0.01], [0, 5.0, 0], [-0.01, 0, 6.61]], "born_charges_e": [{"site": "Ba1", "mean": 2.86, "tensor": [[3.15, 0, -0.01], [0, 3.16, 0], [0, 0, 2.26]]}, {"site": "Ba2", "mean": 3.2, "tensor": [[3.31, 0, 0.03], [0, 3.33, 0], [0.01, 0, 2.94]]}, {"site": "Ba3", "mean": 2.89, "tensor": [[2.91, 0, -0.01], [0, 2.93, 0], [0.01, 0, 2.84]]}, {"site": "Co1", "mean": 2.92, "tensor": [[1.62, 0, -0.21], [0, 1.95, 0], [-0.32, 0, 5.18]]}, {"site": "Co2", "mean": 3.19, "tensor": [[2.82, 0, 0.02], [0, 2.74, 0], [0.02, 0, 4.0]]}, {"site": "Ru", "mean": 5.85, "tensor": [[5.15, 0, -0.06], [0, 5.2, 0], [-0.09, 0, 7.2]]}, {"site": "O1", "mean": -2.23, "tensor": [[-2.37, 0, 0.28], [0, -1.28, 0], [0.19, 0, -3.03]]}, {"site": "O2", "mean": -2.63, "tensor": [[-3.94, 0, 1.44], [0, -1.41, 0], [1.78, 0, -2.55]]}, {"site": "O3", "mean": -2.13, "tensor": [[-2.48, 0, -0.13], [0, -1.33, 0], [-0.29, 0, -2.58]]}, {"site": "O4", "mean": -2.18, "tensor": [[-1.56, -0.51, 0.13], [-0.55, -2.35, 0.35], [0.24, 0.41, -2.62]]}, {"site": "O5", "mean": -2.16, "tensor": [[-1.52, 0.45, -0.1], [0.39, -2.0, 0.27], [0.01, -0.03, -2.96]]}, {"site": "O6", "mean": -2.62, "tensor": [[-2.01, 1.1, -0.7], [1.1, -3.31, 1.25], [-0.9, 1.62, -2.55]]}]}, "structure": {"cell": {"a": 9.864, "b": 5.681, "c": 7.787, "beta": 114.71}, "sites": [["Ba", "2a", 0, 0, 0], ["Ba", "2a", 0.2104, 0, 0.6295], ["Ba", "2a", 0.4349, 0, 0.2996], ["Co", "2a", 0.7212, 0, 0.1603], ["Co", "2a", 0.8366, 0, 0.5038], ["Ru", "2a", 0.5985, 0, 0.7969], ["O", "2a", 0.5134, 0, 0.9864], ["O", "2a", 0.7202, 0, 0.6573], ["O", "2a", 0.9253, 0, 0.3304], ["O", "4b", 0.2055, 0.2819, 0.3276], ["O", "4b", 0.2375, 0.279, 0.9891], ["O", "4b", 0.4702, 0.2518, 0.6581]], "relaxed_in": "r²SCAN+U (U = 2.3 eV on Co)", "starting_structure": "a guess, made by putting other elements into another crystal's structure, and relaxing or resizing it with learned potentials"}, "ground_state": {"method": "r²SCAN+U", "program": "dft", "energy_above_hull_meV_per_atom": 10, "magnetic_order": "antiferromagnetic"}, "notes_on_the_results": {"notes": ["Where the gap without exact exchange is narrow or closed, as it is here, HSE06's electronic permittivity can be far off.", "The remaining notes are on the crystal's structure and ground state.", "The crystal's structure is within 0.1 Å of space group R3m.", "The crystal's relaxation began in space group R3m with 15 atoms in the primitive cell, and didn't keep that symmetry.", "Against the structure on which the magnetic orders were first compared, the lowest one's relaxation shifts atoms by up to 0.06 Å.", "The crystal has moments on Ru, which has no U, and in our tests on such compounds the gap in r²SCAN+U was typically a third of HSE06's.", "The ground state leaves out spin–orbit coupling, which is strong on Ru, and can change or remove the moments, and with them the order and any gap."]}, "run_times": {"this_property": ["HSE06 single point (30 atoms, 24 k-points, spin-polarised): 62 min on 16 vCPUs (AMD EPYC).", "HSE06 DFPT permittivity and Born charges with their ground state (30 atoms, 24 k-points, further k-points of its own for the field's response, spin-polarised): 12 min on 32 vCPUs (AMD EPYC).", "Together these used 23 vCPU-hours."]}}